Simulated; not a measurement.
{"step": "Al(CH3)3I* + TiI3* → Al(CH3)2I* + Ti(CH3)I3*", "face": "γ-TiAl(110)", "about": "Part of a network of reactions for the thermal atomic layer deposition of TiAl on itself. The slab was cut from the crystal at rev-vdW-DF2's lattice (a = 2.808, c = 4.064 Å), and is 8.4 Å thick, with its lowest 57% of atoms held and Al outermost. Its indices are those of the usual four-atom cell, whose a is √2 times that one. In rev-vdW-DF2 it had the lowest surface energy, by only 1 to 3%, of 8 endings of 5 low-index faces that aren't polar, each in its smallest cell, at chemical potentials midway between those of the film's equilibria with its two neighbouring solids. In rev-vdW-DF2's tests of this slab with Cl, CO and an adatom, a finer k-mesh than the energies' moved an energy of adsorption by up to 0.02 eV (1.3%), a wider cell (where the site was the same) by 0.02 eV (1.4%), and more held layers by 0.09 eV (6.0%), where the percentages are of those energies' mean size. The film is taken to be this form of the crystal, though it may grow in another, or be amorphous. The clean slab has no moment in rev-vdW-DF2, but r²SCAN+rVV10 has a magnetic state that is 5 meV an atom lower, which isn't used.", "method": "Plane-wave PAW DFT in our DFT code. rev-vdW-DF2 made the structures and vibrations, from starts that learned potentials proposed, and r²SCAN+rVV10, optB88-vdW and RPBE are single points on those structures. optB88-vdW is close kin to rev-vdW-DF2, so their agreement shows little, and RPBE has no dispersion, so it binds large fragments too weakly. A star marks what is adsorbed. Each fragment is alone in its cell on a clean face, where a film that grows is crowded and rough. Energies are electronic, with no zero-point energy unless they say so. The slab is Al48Ti36, with its lowest 48 atoms held, in a cell of 1.37 nm² by 27.5 Å, with a dipole correction. Its k-mesh is 2×2 shifted for structures and 3×3 for energies, which are extrapolated from a Gaussian smearing of 0.2 eV. Each energy had a search for lower electronic states. rev-vdW-DF2's also tested for a magnet, and the other methods have spin only where it found one. Wavenumbers are with the slab held still, so by the reduced mass the stretch of a bond to one of its atoms is too low, by up to about half where that atom is much the lighter. Reactants and products are each at their lowest found, and apart, from runs that aren't among those timed here. Atoms count as bonded within 1.22 times the sum of their covalent radii plus 0.1 Å, and hollows of different stacking aren't told apart.", "search": "The learned potential PET-MAD began 36 scans and 80 guesses with the bonds half made, and refined the lowest. Another learned potential climbed from 32 copies of the lowest tops. DFT tried 3 of the lowest paths, and a lower one may exist. Moves between sites and conformers are taken to be faster than the step. One calculator jumped between all these structures, which is the likely cause of any warning on its trajectory's energy.", "known_errors": ["Against 15 barriers of small molecules on Ru, Rh, Ir and NiAl, derived from measurements (three are those of functionals that match molecular beams, one of them RPBE), the mean absolute error was 0.41 eV (46% of the mean size) in rev-vdW-DF2, 0.50 (55%) in r²SCAN+rVV10, 0.35 (39%) in optB88-vdW and 0.16 (18%) in RPBE. On average rev-vdW-DF2 put the 7 from the gas 0.56 eV (77%) too low, the 5 splittings on the surface 0.29 eV (31%) too low and the 3 recombinations 0.28 eV (22%) too high. In rev-vdW-DF2, 29 differences between them of over 0.2 eV (0.87 on average) were 58% off, and 86% had the right sign. So rev-vdW-DF2 missed our pass mark (0.2 eV and 25%, with differences under 50% off and 85% right in sign). RPBE met it. Trends between faces are barely tested. No measured case had a halogen, a precursor or a large ligand, or was on Mo or a silicide.", "In all 26 whole reactions that were checked against tabulated enthalpies (of metal halides, carbonyls and RuO₄), all four methods put the way from the gaseous precursor to the film too far uphill, by a mean 1.6 to 1.9 eV a molecule (47% to 57% of the mean size). Their spread doesn't show this error, and how it's shared among the steps is unknown.", "A random 162 steps were searched again on PET-MAD alone, about three times as hard and from another seed. In rev-vdW-DF2 its top was over 0.1 eV lower (about 14% of a typical barrier) in 24, and that much higher in 11. Only 10 of the lower ones were converged saddles that lead to the products, and those were at most 0.5 eV lower.", "As a test of the program alone, VASP made r²SCAN+rVV10 single points on the same structures for 1099 steps of smaller fragments without spin. Its barriers differed from our DFT code's by a mean 0.004 eV (0.6% of their mean size), and by at most 0.03."], "outcome": "The top is a saddle that was converged on DFT's forces, with a negative curvature along its mode. DFT relaxations from its two sides gave the structures before and after it. Those could stop at 0.05 eV/Å, so either may be a shelf and no true minimum. It's the highest point of a path of several stages, not all of which DFT followed.", "top_above_the_reactants_eV": {"rev-vdW-DF2": 0.13, "r²SCAN+rVV10": 0.14, "optB88-vdW": 0.1, "RPBE": 0.44, "range": "0.34 eV, 168% of their mean size (0.04 eV without RPBE)"}, "rates": {"about": "By transition-state theory, at kT/h over the highest in free energy of the top and the two sides, with no tunnelling, diffusion or count of equivalent paths. Where two fragments meet, a constant is per site, and is to be multiplied by both coverages. The adsorbate's atoms vibrate harmonically on a rigid slab, with imaginary modes and those under 50 cm⁻¹ raised to that, which understates the entropy of what is loosely bound.", "°C": [200, 300, 400], "forward": {"rev-vdW-DF2_zero_point_change_to_the_top_eV": -0.02, "rev-vdW-DF2_prefactor_over_the_top_at_300_°C_per_s": "6.8e+11", "log10_rate_constant_per_s": {"rev-vdW-DF2": [10.7, 10.9, 11.0], "r²SCAN+rVV10": [10.5, 10.8, 10.9], "optB88-vdW": [10.9, 11.1, 11.2], "RPBE": [7.3, 8.1, 8.7], "range": [3.6, 3.0, 2.5], "range_without_RPBE": [0.4, 0.3, 0.3]}}}, "in_rev-vdW-DF2": {"apart": {"Al(CH3)3I*": "C to 1 Al; I to 1 Al", "TiI3*": "Ti to 4 Al and 1 Ti; I to 1 Al (×3)", "Ti(CH3)I3*": "Ti to 4 Al and 1 Ti; C to 1 Al; I to 1 Al (×3)"}, "along_the_path": {"before": {"eV_against_the_top_on_the_structures_mesh": -0.24, "parting_Al1–C6_Å": 2.05, "forming_C6–Ti15_Å": 5.04, "bonded": "C to 1 Al; I to 1 Al (×4); Ti to 4 Al and 1 Ti"}, "top": {"eV_against_the_top_on_the_structures_mesh": 0.0, "parting_Al1–C6_Å": 2.11, "forming_C6–Ti15_Å": 3.03, "bonded": "C to 1 Al; I to 1 Al (×4); Ti to 4 Al and 1 Ti"}, "after": {"eV_against_the_top_on_the_structures_mesh": -0.16, "parting_Al1–C6_Å": 2.53, "forming_C6–Ti15_Å": 2.5, "bonded": "C to 1 Al; I to 1 Al (×4); Ti to 4 Al and 1 Ti"}}, "at_the_top": {"bonds_to_the_slab_Å": {"C6–Al(s)": [2.45], "I14–Al(s)": [2.79], "Ti15–Ti(s)": [2.73], "Ti15–Al(s)": [2.93, 2.94, 2.94, 2.99], "I16–Al(s)": [2.77], "I17–Al(s)": [2.87], "I18–Al(s)": [2.72]}, "own_bonds_Å": {"Al1–C2": 1.96, "Al1–C6": 2.11, "Al1–C10": 1.97, "Al1–I14": 2.81, "Ti15–I16": 2.84, "Ti15–I17": 2.76, "Ti15–I18": 2.88}, "bader_charge_e": -1.56, "bader_charges_e": {"Al1": 2.23, "C2": -0.71, "C6": -0.81, "C10": -0.72, "I14": -0.74, "Ti15": 1.03, "I16": -0.61, "I17": -0.58, "I18": -0.62}, "work_function_eV": {"clean": 4.29, "with_it": 4.69}, "d_band_centre_of_the_bonded_atoms_when_clean_eV": 1.13, "largest_move_of_a_slab_atom_Å": 0.21, "wavenumbers_cm-1": "74i 21 23 31 35 44 48 57 68 74 78 84 86 96 98 112 118 122 145 148 160 165 182 193 222 235 274 320 533 577 585 608 665 673 707 809 874 1174 1182 1288 1301 1395 1398 1401 1408 2869 2906 2922 2970 2989 2992 3007 3040 3100", "structure_Å": "Al1 0.00 0.00 3.95; C2 -0.22 0.85 5.70; H3 -0.28 1.95 5.62; H4 0.60 0.61 6.38; H5 -1.16 0.51 6.18; C6 -1.38 0.75 2.54; H7 -2.01 1.43 3.13; H8 -0.55 1.20 1.97; H9 -1.82 -0.20 2.21; C10 0.26 -1.93 3.64; H11 1.14 -2.31 4.18; H12 0.41 -2.16 2.57; H13 -0.61 -2.51 3.99; I14 2.37 1.15 2.99; Ti15 -3.69 2.46 1.57; I16 -1.87 4.26 2.80; I17 -5.04 0.36 2.78; I18 -5.68 4.15 2.79; Al(s) -1.61 0.99 0.11; Al(s) 2.34 0.98 0.21; Ti(s) -3.70 2.40 -1.15; Al(s) -5.85 1.00 0.10; Al(s) -1.57 3.80 0.08; Al(s) -5.87 3.78 0.10"}}, "notes": ["Al(CH3)2I* has no energy, as it relaxed to Al(CH3)* + CH3* + I*."], "notes_on_the_results": {"doubts": ["The minimum just before the top, with the reactants side by side, lies 0.12 eV below them apart, so the barrier from there is that much higher."]}, "run_times": ["a search for a fragment's poses with the learned potential PET-MAD (98 atoms): 568 s on 16 vCPUs (AMD EPYC).", "a search for a step's saddles with the learned potential PET-MAD (102 atoms): 4,329 s on 16 vCPUs (Intel Xeon).", "rev-vdW-DF2 search for a saddle and its ends in our DFT code, with the learned potential PET-MAD choosing the steps (102 atoms): 2,501 s on 16 vCPUs (AMD EPYC).", "rev-vdW-DF2 relaxation of a slab in our DFT code (84 atoms): 24 s on 16 vCPUs (AMD EPYC).", "rev-vdW-DF2 single point on a slab in our DFT code, with a search for lower electronic states, 3 runs (84 to 102 atoms): 22 to 383 s each on 16 vCPUs (AMD EPYC).", "r²SCAN+rVV10 single point on a slab in our DFT code, with a search for lower electronic states, 2 runs (84 to 102 atoms): 122 to 375 s each on 16 vCPUs (AMD EPYC, Intel Xeon).", "optB88-vdW single point on a slab in our DFT code, with a search for lower electronic states, 2 runs (84 to 102 atoms): 37 to 65 s each on 16 vCPUs (AMD EPYC).", "RPBE single point on a slab in our DFT code, with a search for lower electronic states, 2 runs (84 to 102 atoms): 27 to 59 s each on 16 vCPUs (AMD EPYC).", "searches for saddles and their ends with a learned potential, and not DFT (102 atoms): 12 s on one shared H100.", "rev-vdW-DF2 force constants of an adsorbate by finite differences in our DFT code, 3 runs (102 atoms): 736 to 1,521 s each on 16 vCPUs (AMD EPYC, Intel Xeon)."]}